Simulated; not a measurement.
{"material": "amorphous Al₀.₆Ta₀.₄O₁.₃₈N₀.₃₅ on GaN", "family": "amorphous insulators on GaN and silicon carbide", "design": {"channel": "GaN", "host": "Al", "guest": "Ta", "share": 0.4, "nitrogen": 0.2}, "what": "one cell of amorphous Al₀.₆Ta₀.₄O₁.₃₈N₀.₃₅", "formula": "Al24Ta16N14O55", "method": "Quenched from the melt with the learned potential PET-MAD, which also gave the vibrations, and relaxed with its cell in r²SCAN (our DFT code). The gap with vibrations is from one snapshot, so its difference from the gap at rest is noisy. A gap is at Γ. It passes over one filled level for every 20 anions, and up to as many empty ones that are spread over fewer than ten atoms. The optical permittivity is from r²SCAN in VASP.", "check_against_measurements": {"summary": "Barriers for holes were compared with 18 photoemission values from three groups, mostly of simple oxides on GaN. A change of insulator within one group's values was 0.63 eV off, against 1.03 eV for predicting no change, but among the metal oxides alone it was hardly better than predicting no change. Barriers for electrons failed the same check (1.6 eV off, no better than no change), and oxynitrides, the interface's own dipole and the other properties are unchecked.", "properties": {"barrier for holes": {"bar": "missed, with an error in a change of 0.63 eV, where 0.5 was allowed and predicting no change gives 1.03", "least_change_taken_as_resolved": "0.65 eV"}}, "failed": {"barrier for electrons": "an error in a change of 1.63 eV, against a bar of 0.50 and 1.60 for predicting no change"}}, "known_limit": "Against 12 measured cases on GaN and SiC, ten of this method's conduction edges were within about 0.8 eV, as often high as low. MgO's was about 3 eV too low, and that of an oxide of Al and Ti 1.5 eV too high. So a change in the barrier for electrons between insulators was no better than predicting none.", "caveats": ["By our own rule, a cell is partly crystallised if its cations' strongest Bragg peak is over half a perfect crystal's. Glassy ones have 0.15 to 0.4 of it, and some lie between.", "The hybrid's gaps of these glasses can miss those of real films by about 2 eV either way. Silica's is 9.9 eV against a measured 8.9 (Afanas'ev and Stesmans, 2000), and MgO's barriers on GaN are 2.3 eV for holes and 0.1 for electrons, against a measured 1.2 and 2.8 (Supardan and colleagues, 2019)."], "quench_ps": 13.8, "partly_crystallised": false, "density_g_cm3": 5.527, "optical_permittivity_zz": 3.661, "gap_ev": {"r2scan": 2.994, "hse06": 3.898, "dielectric_dependent_pbe0": 4.847, "dielectric_dependent_pbe0_with_vibrations": 4.433}, "cations": {"Al": {"anions_around": 4.333, "median_bond_angstrom": 1.811}, "Ta": {"anions_around": 5.562, "median_bond_angstrom": 2.014}}, "largest_force_left_ev_angstrom": 0.054, "structure_from_learned_potential": {"lattice_angstrom": [[11.214, 0.0, 0.0], [0.0, 11.214, 0.0], [0.0, 0.0, 11.214]], "sites_fractional": [["O", 0.2073, 0.1836, 0.5254], ["O", 0.9018, 0.4167, 0.228], ["O", 0.7887, 0.5963, 0.8009], ["O", 0.3762, 0.7679, 0.0154], ["N", 0.6763, 0.746, 0.4695], ["O", 0.018, 0.5747, 0.5138], ["Ta", 0.2647, 0.1214, 0.2157], ["Ta", 0.2849, 0.0012, 0.8928], ["Al", 0.387, 0.4836, 0.8608], ["O", 0.8155, 0.3046, 0.6482], ["Al", 0.3846, 0.6583, 0.128], ["O", 0.6317, 0.0911, 0.3003], ["N", 0.0572, 0.7037, 0.8779], ["Ta", 0.142, 0.5738, 0.9897], ["Ta", 0.3795, 0.5077, 0.5794], ["O", 0.5585, 0.4415, 0.5579], ["Al", 0.8102, 0.4567, 0.7055], ["Ta", 0.5664, 0.0087, 0.7425], ["N", 0.8554, 0.7691, 0.9985], ["O", 0.9849, 0.3088, 0.4427], ["Al", 0.0903, 0.9153, 0.3233], ["Al", 0.6544, 0.1262, 0.4542], ["Al", 0.8779, 0.9772, 0.4576], ["O", 0.2594, 0.5635, 0.1165], ["N", 0.4675, 0.9737, 0.8955], ["N", 0.9052, 0.9927, 0.9919], ["Al", 0.7999, 0.7701, 0.3546], ["O", 0.1037, 0.7818, 0.632], ["O", 0.4849, 0.6416, 0.5373], ["N", 0.7036, 0.3077, 0.1389], ["Al", 0.6573, 0.9321, 0.2358], ["O", 0.6481, 0.1795, 0.7341], ["O", 0.8796, 0.632, 0.3315], ["O", 0.7279, 0.2832, 0.4003], ["Ta", 0.6517, 0.5753, 0.4831], ["O", 0.9456, 0.1535, 0.7903], ["Al", 0.6527, 0.1541, 0.1521], ["N", 0.6658, 0.0034, 0.0825], ["O", 0.3226, 0.7247, 0.2575], ["Al", 0.1731, 0.6678, 0.2484], ["N", 0.5222, 0.8359, 0.7095], ["O", 0.1048, 0.186, 0.9642], ["O", 0.4878, 0.9202, 0.207], ["Ta", 0.8296, 0.4132, 0.0789], ["Al", 0.8451, 0.2629, 0.5004], ["Al", 0.4891, 0.0072, 0.0645], ["Al", 0.4304, 0.2884, 0.3952], ["O", 0.1478, 0.2902, 0.734], ["O", 0.2929, 0.8394, 0.8091], ["O", 0.2389, 0.9583, 0.2852], ["Ta", 0.1864, 0.7158, 0.7622], ["N", 0.265, 0.5915, 0.8661], ["Al", 0.3694, 0.867, 0.2972], ["Ta", 0.2654, 0.1859, 0.6826], ["O", 0.3149, 0.0268, 0.0682], ["O", 0.2121, 0.0388, 0.732], ["O", 0.007, 0.9068, 0.1938], ["O", 0.5039, 0.1661, 0.0951], ["O", 0.5907, 0.9974, 0.5539], ["O", 0.123, 0.9496, 0.9379], ["O", 0.4991, 0.346, 0.2646], ["O", 0.7152, 0.5406, 0.0211], ["Al", 0.8067, 0.1432, 0.707], ["Al", 0.4495, 0.3138, 0.1119], ["O", 0.5339, 0.2309, 0.5033], ["O", 0.3676, 0.1598, 0.3336], ["O", 0.6547, 0.4168, 0.7747], ["O", 0.312, 0.1735, 0.8764], ["O", 0.0997, 0.7132, 0.114], ["Ta", 0.9738, 0.4996, 0.3711], ["O", 0.4399, 0.1544, 0.69], ["Al", 0.0125, 0.0747, 0.9117], ["Ta", 0.0047, 0.8466, 0.0369], ["O", 0.34, 0.4035, 0.4564], ["O", 0.117, 0.7658, 0.3694], ["Ta", 0.541, 0.8285, 0.5396], ["O", 0.4088, 0.3816, 0.976], ["O", 0.8862, 0.3094, 0.9638], ["O", 0.2578, 0.6025, 0.6322], ["O", 0.5233, 0.6032, 0.1376], ["Ta", 0.4785, 0.7765, 0.8822], ["O", 0.7006, 0.7714, 0.2193], ["N", 0.8098, 0.1031, 0.5372], ["Al", 0.6556, 0.5485, 0.87], ["N", 0.3985, 0.3931, 0.7158], ["Ta", 0.5487, 0.3078, 0.6711], ["O", 0.9112, 0.8223, 0.4743], ["O", 0.7852, 0.5208, 0.562], ["O", 0.9567, 0.4493, 0.7654], ["O", 0.4123, 0.8648, 0.4443], ["O", 0.0263, 0.0281, 0.4215], ["Al", 0.0843, 0.1813, 0.4259], ["Al", 0.6523, 0.6782, 0.1004], ["Ta", 0.0239, 0.3266, 0.8523], ["Al", 0.6594, 0.3656, 0.2852], ["O", 0.6631, 0.5147, 0.3322], ["Al", 0.2418, 0.2782, 0.9764], ["N", 0.7261, 0.9846, 0.7954], ["O", 0.9544, 0.5355, 0.0083], ["O", 0.1232, 0.1762, 0.2733], ["O", 0.5056, 0.5944, 0.8488], ["O", 0.7831, 0.9318, 0.3383], ["Ta", 0.7567, 0.9184, 0.9561], ["Al", 0.036, 0.7302, 0.5043], ["O", 0.2934, 0.2674, 0.126], ["N", 0.1416, 0.4041, 0.9489], ["Al", 0.9018, 0.6432, 0.9033], ["N", 0.6232, 0.7747, 0.9634], ["O", 0.114, 0.5299, 0.2973]]}, "structure_after_r2scan": {"lattice_angstrom": [[11.42, 0.041, -0.265], [0.041, 11.025, -0.124], [-0.265, -0.124, 11.03]], "sites_fractional": [["O", 0.2176, 0.1986, 0.5242], ["O", 0.9188, 0.4115, 0.2235], ["O", 0.7699, 0.6067, 0.8025], ["O", 0.3819, 0.7501, 0.0081], ["N", 0.6775, 0.7466, 0.4702], ["O", 0.0192, 0.5751, 0.5216], ["Ta", 0.2434, 0.1289, 0.198], ["Ta", 0.282, 0.997, 0.878], ["Al", 0.3835, 0.479, 0.8522], ["O", 0.8477, 0.3095, 0.6777], ["Al", 0.3798, 0.6465, 0.1271], ["O", 0.6343, 0.0935, 0.3032], ["N", 0.0577, 0.6998, 0.8832], ["Ta", 0.135, 0.5584, 0.9922], ["Ta", 0.3799, 0.5123, 0.5675], ["O", 0.5524, 0.4498, 0.5657], ["Al", 0.7965, 0.4672, 0.714], ["Ta", 0.5649, 0.0136, 0.7424], ["N", 0.8606, 0.7634, 0.9922], ["O", 0.9836, 0.3119, 0.454], ["Al", 0.0948, 0.922, 0.3226], ["Al", 0.6584, 0.13, 0.4617], ["Al", 0.8853, 0.981, 0.4606], ["O", 0.2607, 0.5445, 0.1109], ["N", 0.4662, 0.9704, 0.8927], ["N", 0.9067, 0.9886, 0.9929], ["Al", 0.8017, 0.7691, 0.3592], ["O", 0.1006, 0.7859, 0.6405], ["O", 0.4812, 0.648, 0.5207], ["N", 0.7204, 0.3005, 0.1482], ["Al", 0.6578, 0.9307, 0.2378], ["O", 0.6585, 0.1824, 0.7143], ["O", 0.8884, 0.6339, 0.3296], ["O", 0.7279, 0.287, 0.4227], ["Ta", 0.6469, 0.5756, 0.4804], ["O", 0.9561, 0.1471, 0.8073], ["Al", 0.6575, 0.1513, 0.151], ["N", 0.6677, 0.9964, 0.0834], ["O", 0.3187, 0.7277, 0.2511], ["Al", 0.1728, 0.6731, 0.258], ["N", 0.5211, 0.8397, 0.7048], ["O", 0.1168, 0.158, 0.044], ["O", 0.4903, 0.9187, 0.2017], ["Ta", 0.8293, 0.4101, 0.0761], ["Al", 0.8527, 0.2661, 0.52], ["Al", 0.4862, 0.0107, 0.0631], ["Al", 0.43, 0.2859, 0.3826], ["O", 0.1253, 0.2857, 0.7181], ["O", 0.2902, 0.8257, 0.8105], ["O", 0.2352, 0.9641, 0.2721], ["Ta", 0.1811, 0.7039, 0.7644], ["N", 0.2462, 0.5642, 0.8616], ["Al", 0.3687, 0.8761, 0.2847], ["Ta", 0.2705, 0.2098, 0.686], ["O", 0.3209, 0.0269, 0.058], ["O", 0.2523, 0.0392, 0.7104], ["O", 0.0136, 0.9032, 0.1891], ["O", 0.514, 0.1698, 0.0825], ["O", 0.5953, 1.0, 0.5546], ["O", 0.1233, 0.9529, 0.9214], ["O", 0.5099, 0.342, 0.2619], ["O", 0.7085, 0.5346, 0.0275], ["Al", 0.8106, 0.1263, 0.7215], ["Al", 0.4538, 0.3165, 0.1034], ["O", 0.5285, 0.2308, 0.5028], ["O", 0.3606, 0.1615, 0.3143], ["O", 0.651, 0.4182, 0.777], ["O", 0.2782, 0.1832, 0.8756], ["O", 0.1039, 0.7046, 0.1148], ["Ta", 0.9822, 0.499, 0.37], ["O", 0.45, 0.1602, 0.7119], ["Al", 0.0195, 0.0795, 0.942], ["Ta", 0.008, 0.8364, 0.0281], ["O", 0.3434, 0.4105, 0.4371], ["O", 0.1205, 0.7734, 0.3779], ["Ta", 0.5398, 0.8305, 0.533], ["O", 0.4421, 0.3978, 0.9712], ["O", 0.8723, 0.3144, 0.9439], ["O", 0.2604, 0.6057, 0.6249], ["O", 0.5186, 0.599, 0.1528], ["Ta", 0.4784, 0.7773, 0.8785], ["O", 0.7011, 0.7684, 0.2209], ["N", 0.8177, 0.1033, 0.5487], ["Al", 0.642, 0.566, 0.8745], ["N", 0.383, 0.3818, 0.7021], ["Ta", 0.5468, 0.3078, 0.6724], ["O", 0.9119, 0.8238, 0.4821], ["O", 0.7779, 0.5157, 0.5645], ["O", 0.9468, 0.49, 0.7762], ["O", 0.4132, 0.8771, 0.4359], ["O", 0.0304, 0.0331, 0.4237], ["Al", 0.0868, 0.1891, 0.4307], ["Al", 0.6433, 0.6673, 0.1096], ["Ta", 0.9972, 0.3325, 0.8196], ["Al", 0.666, 0.3594, 0.2913], ["O", 0.6728, 0.5144, 0.3287], ["Al", 0.2105, 0.2691, 0.9893], ["N", 0.7254, 0.9917, 0.8035], ["O", 0.9501, 0.5349, 0.0154], ["O", 0.1206, 0.1926, 0.2801], ["O", 0.4909, 0.5954, 0.8206], ["O", 0.7878, 0.9336, 0.3391], ["Ta", 0.7611, 0.9126, 0.9616], ["Al", 0.0363, 0.7324, 0.5064], ["O", 0.3026, 0.2783, 0.1195], ["N", 0.1092, 0.3839, 0.9432], ["Al", 0.9041, 0.6307, 0.8921], ["N", 0.6235, 0.7524, 0.9597], ["O", 0.1228, 0.5329, 0.307]]}, "run_times": ["r²SCAN and HSE06 on the channel's crystal in our DFT code (4 atoms): 11 s on 16 vCPUs (Intel Xeon).", "melt, quench and vibrations of the glass with PET-MAD, 6 runs (109 atoms): 1,528 to 2,719 s each on 4 vCPUs (AMD EPYC).", "r²SCAN relaxation of the glass in our DFT code, 6 runs (109 atoms): 95 to 395 s each on 16 vCPUs (AMD EPYC).", "levels of the glass in our DFT code, once with HSE06 and twice with dielectric-dependent PBE0, 6 runs (109 atoms): 181 to 647 s each on 16 vCPUs (AMD EPYC, Intel Xeon).", "melt and quench of the insulator on the channel with PET-MAD, 10 runs (299 atoms): 1,351 to 4,237 s each on 16 vCPUs (AMD EPYC).", "r²SCAN relaxation of the stack in our DFT code, 10 runs (389 atoms): 424 to 868 s each on 16 vCPUs (AMD EPYC, Intel Xeon)."]}